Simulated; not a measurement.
{"formula": "SeF", "space_group": "P1", "property": "band gap under pressure", "method": {"name": "r²SCAN+rVV10, from cells of slightly less and more volume with the shape and atoms relaxed, at 0 K", "program": "dft", "known_error": "In our tests of r²SCAN on nine mostly stiff crystals without moments, the gap's dE/d ln V was on average 1.0 eV from the measured one and its dE/dP 7 meV per GPa, though a soft crystal's error per GPa can be many times that."}, "notes": ["Its molecules, chains or layers are only weakly bound to one another, so the modulus, and any slope per GPa, is rough.", "The remaining notes are on the crystal's structure and ground state.", "The gap of a halide in r²SCAN+rVV10 is typically 25 to 35% too narrow, by our tests."], "caution": "Some of these results are doubtful; see the notes after them.", "values": {"gap_slope_with_pressure_meV_per_GPa": -59.7, "gap_slope_with_log_volume_eV": 0.74, "least_direct_gap_slope_with_log_volume_eV": 0.63, "hydrostatic_bulk_modulus_GPa": 12.4}, "structure": {"cell": {"a": 4.84, "b": 4.476, "c": 8.126, "alpha": 85.95, "beta": 69.21, "gamma": 83.68}, "sites": [["Se", "1a", 0, 0, 0], ["Se", "1a", 0.3044, 0.6452, 0.4569], ["Se", "1a", 0.4995, 0.6561, 0.6843], ["Se", "1a", 0.8798, 0.9794, 0.5654], ["F", "1a", -0.0437, 0.36, 0.8847], ["F", "1a", 0.3178, 0.1296, 0.0058], ["F", "1a", 0.7604, 0.1733, 0.1858], ["F", "1a", 1.0683, 0.7006, 0.1444]], "relaxed_in": "r²SCAN+rVV10", "starting_structure": "a calculated one from the Alexandria database"}, "ground_state": {"method": "r²SCAN+rVV10", "program": "dft", "energy_above_hull_meV_per_atom": 33, "band_gap_eV": 1.93, "magnetic_order": "none"}, "notes_on_the_results": {"notes": ["With 2% less and more volume (steps of 0.02 in ln V), and the shape and atoms relaxed, the pressure changes by +0.27 and −0.23 GPa, which is a bulk modulus of 12.4 GPa. Each 1% of volume changes a by 0.13%, b by 0.37% and c by 0.44%, and the angles too.", "The r²SCAN+rVV10 gap changes by −15 meV when squeezed and by +15 meV when stretched, so dE/d ln V is 0.74 eV and dE/dP is −59.7 meV per GPa.", "The least direct gap changes by −12 meV when squeezed and by +13 meV when stretched, so its dE/d ln V is 0.63 eV and its dE/dP is −50.9 meV per GPa.", "A slope of under 1 eV in the volume is within the method's error, so even its sign is unsure.", "The remaining notes are on the crystal's structure and ground state.", "The crystal's relaxation moved far from the starting structure."]}, "run_times": {"this_property": ["r²SCAN+rVV10 relaxation in a fixed cell, 11 runs (8 atoms, 270 k-points): from 17 s (1 step) to 63 s (7 steps) on 16 vCPUs (AMD EPYC), summing to 7.3 min.", "r²SCAN+rVV10 single point with band energies, 3 runs (8 atoms, bands at 114 k-points): from 10 s (72 k-points) to 15 s (60 k-points) on 16 vCPUs (AMD EPYC), summing to 36 s.", "Together these used 2.1 vCPU-hours."]}}